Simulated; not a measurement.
{"formula": "Cs2TcBr6", "space_group": "Fm-3m", "property": "magnetic ground state among collinear orders", "method": {"name": "r²SCAN+rVV10", "program": "dft", "known_error": "On insulators without a U in our tests, it told rightly whether a magnet has a net moment or is an antiferromagnet in 124 of 135, missed measured ordered moments by 0.4 μB on average, and gave an order to 9 of 22 that really have none. Its competing phases and elements may have used any of our builds. Put on one zero, their energies agreed within 0.13 meV per atom in nine of ten, but about one magnetic run in fifty ended in another state."}, "notes": ["The moments are spins alone, and a site's is that within a sphere whose radius is about 0.4 of its atom's shortest bond. That holds only a third to three quarters of a 4d or 5d ion's spin.", "Without a U, the gap in r²SCAN+rVV10 of a compound with moments on an open d shell can be several times too narrow."], "caution": "Some of these results are doubtful; see the notes after them.", "structure": {"cell": {"a": 10.627}, "sites": [["Cs", "8c", 0.25, 0.25, 0.25], ["Tc", "4a", 0, 0, 0], ["Br", "24e", 0.2377, 0, 0]], "relaxed_in": "r²SCAN+rVV10", "starting_structure": "a calculated one, made by putting other elements into a structure from the Materials Project or the Crystallography Open Database and relaxing it with the learned potential PET-OMat"}, "values": {"magnetic_order": "antiferromagnetic", "kind_of_order_is_decided_in_this_method": true, "net_moment_μB_per_formula_unit": 0.0, "site_moments_μB": {"Tc": [2.21, -2.21], "Br": [0.03, -0.03]}, "list_of_orders": [{"order": "the ground state's order (spins opposed in 2/3 of the Tc–Tc pairs at 7.51 Å)", "energy_meV_per_magnetic_atom": -8.1}, {"order": "spins opposed in half of the Tc–Tc pairs at 7.51 Å", "energy_meV_per_magnetic_atom": -6.1}, {"order": "parallel spins", "energy_meV_per_magnetic_atom": 0}, {"order": "no moments", "energy_meV_per_magnetic_atom": 1543}]}, "ground_state": {"method": "r²SCAN+rVV10", "program": "dft", "energy_above_hull_meV_per_atom": 0}, "notes_on_the_results": {"notes": ["By their coarse meshes of k-points, the list's energies can be several meV off.", "Spins are opposed in 2/3 of the Tc–Tc pairs at 7.51 Å and in none at 10.63 Å. The spins form alternating (100) layers, 5.3 Å apart. With its spins parallel, the net moment is 3.00 μB per formula unit, which counts the spin outside the spheres too.", "This is the lowest state found from four collinear starts. The list's distances and energies, per Tc, are from rougher runs with fewer k-points, on the structure relaxed from parallel spins. With the full k-points, and relaxed only where that promised a gain, this state lies 8.0 meV per Tc below parallel spins. Relaxing this order promised next to no gain, so its structure is the one to which the parallel start relaxed. In the list, the state at +1543 is a metal."]}}